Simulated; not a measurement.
{"material": "amorphous Ga₀.₇Al₀.₃O₁.₅ on Ge", "family": "amorphous insulators on silicon, germanium and other cubic channels", "design": {"channel": "Ge", "host": "Ga", "guest": "Al", "share": 0.3, "nitrogen": 0}, "what": "one cell of amorphous Ga₀.₇Al₀.₃O₁.₅", "formula": "Al15Ga35O75", "method": "Quenched from the melt with the learned potential PET-MAD, which also gave the vibrations, and relaxed with its cell in r²SCAN (our DFT code). The gap with vibrations is from one snapshot, so its difference from the gap at rest is noisy. A gap is at Γ. It passes over one filled level for every 20 anions, and up to as many empty ones that are spread over fewer than ten atoms. The optical permittivity is from r²SCAN in VASP.", "check_against_measurements": {"summary": "This method failed its check, against internal photoemission from one group on 12 channels and photoemission from seven groups on silicon. Between channels, a change in the insulator's conduction edge over the channel's valence edge was 0.68 eV off (root mean square), where 0.5 was allowed and predicting no change gives 0.70. A change of insulator was 0.69 eV off for electrons, against 0.64, and 0.87 for holes, against 0.92. Without silica, both were about twice as far off as predicting no change. Against internal photoemission, the conduction edges of insulators other than silica lay 0.5 eV too low on silicon, on average, and 0.5 eV too high on germanium. Barriers for holes were 0.7 eV too high on average, and Al₂O₃'s and HfO₂'s on silicon 0.9 to 2.3 eV too high. Nine of the alloy channels weren't compared, SiGe among them. The channel's gap, which the barrier for electrons subtracts, is unchecked, as are the density, the permittivity and the bonds.", "properties": {}}, "caveats": ["By our own rule, a cell is partly crystallised if its cations' strongest Bragg peak is over half a perfect crystal's. Glassy ones have 0.15 to 0.4 of it, and some lie between.", "The hybrid's gaps of these glasses can miss those of real films by about 2 eV either way. Silica's is 9.9 eV against a measured 8.9 (Afanas'ev and Stesmans, 2000)."], "quench_ps": 14.1, "partly_crystallised": false, "density_g_cm3": 4.429, "optical_permittivity_zz": 3.206, "gap_ev": {"r2scan": 2.966, "hse06": 4.113, "dielectric_dependent_pbe0": 5.484, "dielectric_dependent_pbe0_with_vibrations": 5.284}, "cations": {"Al": {"anions_around": 4.6, "median_bond_angstrom": 1.809}, "Ga": {"anions_around": 4.429, "median_bond_angstrom": 1.884}}, "largest_force_left_ev_angstrom": 0.04, "structure_from_learned_potential": {"lattice_angstrom": [[11.52, 0.0, 0.0], [0.0, 11.52, 0.0], [0.0, 0.0, 11.52]], "sites_fractional": [["Ga", 0.7044, 0.1538, 0.2764], ["O", 0.5525, 0.1592, 0.3284], ["O", 0.9515, 0.7773, 0.2897], ["O", 0.3095, 0.0403, 0.1588], ["O", 0.1105, 0.6011, 0.9449], ["O", 0.0553, 0.7094, 0.7702], ["O", 0.068, 0.0621, 0.1381], ["Ga", 0.5133, 0.1946, 0.4893], ["O", 0.0499, 0.8626, 0.953], ["O", 0.2702, 0.1778, 0.6887], ["O", 0.4421, 0.6495, 0.6669], ["O", 0.7416, 0.79, 0.0306], ["O", 0.2502, 0.7458, 0.0422], ["O", 0.1893, 0.5259, 0.7205], ["Ga", 0.9182, 0.999, 0.7713], ["O", 0.8779, 0.0261, 0.9317], ["Ga", 0.0015, 0.1323, 0.3813], ["Ga", 0.6151, 0.718, 0.9727], ["Ga", 0.7771, 0.5483, 0.1831], ["Ga", 0.188, 0.5369, 0.4474], ["O", 0.3401, 0.5223, 0.5133], ["Ga", 0.47, 0.4705, 0.5905], ["Ga", 0.7552, 0.501, 0.9142], ["Al", 0.5414, 0.2256, 0.9656], ["Ga", 0.2369, 0.3707, 0.6909], ["Ga", 0.3497, 0.6253, 0.0188], ["Ga", 0.2194, 0.4237, 0.1833], ["O", 0.2096, 0.1127, 0.9584], ["O", 0.4722, 0.1769, 0.0929], ["Al", 0.6151, 0.3949, 0.3519], ["Al", 0.8428, 0.7653, 0.1714], ["Ga", 0.6626, 0.9595, 0.4138], ["O", 0.9211, 0.4832, 0.9151], ["O", 0.2439, 0.7292, 0.6161], ["Ga", 0.087, 0.7343, 0.6159], ["Ga", 0.4186, 0.1328, 0.7298], ["Al", 0.3715, 0.4094, 0.8673], ["O", 0.6081, 0.4984, 0.6698], ["O", 0.3965, 0.3922, 0.7123], ["O", 0.7707, 0.0791, 0.4076], ["Ga", 0.8082, 0.1334, 0.5545], ["O", 0.3583, 0.5628, 0.8715], ["Al", 0.4007, 0.8661, 0.8489], ["O", 0.0874, 0.3917, 0.0896], ["Ga", 0.2149, 0.7142, 0.2418], ["O", 0.8975, 0.6349, 0.101], ["Al", 0.9201, 0.5449, 0.5457], ["O", 0.9019, 0.2467, 0.9976], ["O", 0.9496, 0.4769, 0.6816], ["O", 0.9258, 0.4126, 0.4691], ["Ga", 0.3637, 0.691, 0.5112], ["Ga", 0.5187, 0.4684, 0.0905], ["O", 0.4338, 0.9637, 0.7297], ["Al", 0.1953, 0.1285, 0.2042], ["Al", 0.1437, 0.7503, 0.9076], ["O", 0.0643, 0.0486, 0.8072], ["O", 0.596, 0.9013, 0.2883], ["O", 0.4293, 0.8365, 0.4856], ["O", 0.2776, 0.776, 0.8279], ["Ga", 0.0326, 0.5517, 0.0756], ["O", 0.4983, 0.3755, 0.9525], ["O", 0.7245, 0.5012, 0.3425], ["Ga", 0.1662, 0.1834, 0.8147], ["Ga", 0.6616, 0.3437, 0.6874], ["O", 0.2749, 0.2632, 0.19], ["O", 0.4297, 0.1574, 0.8851], ["O", 0.6882, 0.4864, 0.0632], ["O", 0.018, 0.2718, 0.7607], ["Ga", 0.5168, 0.8969, 0.6072], ["Al", 0.8616, 0.3697, 0.3402], ["O", 0.3724, 0.2281, 0.4135], ["O", 0.5492, 0.3661, 0.4853], ["O", 0.6729, 0.1724, 0.9307], ["O", 0.3765, 0.7777, 0.2229], ["O", 0.9636, 0.8312, 0.5769], ["Ga", 0.9204, 0.8491, 0.4245], ["O", 0.521, 0.3821, 0.2303], ["O", 0.9506, 0.2479, 0.2843], ["Al", 0.0203, 0.918, 0.2139], ["O", 0.5094, 0.6324, 0.0598], ["Ga", 0.492, 0.7934, 0.3315], ["O", 0.2486, 0.6752, 0.39], ["O", 0.162, 0.8611, 0.2097], ["Ga", 0.433, 0.2344, 0.241], ["O", 0.681, 0.6248, 0.8524], ["O", 0.8539, 0.8471, 0.79], ["O", 0.144, 0.581, 0.1927], ["Ga", 0.9811, 0.3219, 0.6031], ["O", 0.5706, 0.0272, 0.5281], ["Ga", 0.9617, 0.305, 0.1333], ["O", 0.385, 0.9394, 0.9817], ["O", 0.8056, 0.6404, 0.5311], ["Al", 0.2994, 0.6427, 0.7419], ["O", 0.5402, 0.2143, 0.6541], ["O", 0.2345, 0.3346, 0.8549], ["Ga", 0.0438, 0.5494, 0.8], ["O", 0.8133, 0.007, 0.6507], ["O", 0.6407, 0.7948, 0.6573], ["O", 0.786, 0.2755, 0.617], ["O", 0.7486, 0.367, 0.8255], ["O", 0.7339, 0.6936, 0.2507], ["O", 0.8869, 0.4326, 0.2026], ["O", 0.1914, 0.4133, 0.3458], ["O", 0.7305, 0.2948, 0.3411], ["Ga", 0.224, 0.2771, 0.4273], ["Al", 0.5834, 0.6654, 0.7345], ["O", 0.5194, 0.7699, 0.8543], ["Ga", 0.3085, 0.8831, 0.1214], ["Al", 0.7926, 0.1322, 0.0064], ["O", 0.9658, 0.1727, 0.5304], ["Al", 0.7973, 0.8391, 0.6369], ["O", 0.9844, 0.9804, 0.3528], ["O", 0.7649, 0.8501, 0.4752], ["O", 0.3459, 0.4853, 0.1007], ["Ga", 0.7031, 0.6539, 0.4087], ["O", 0.1576, 0.1492, 0.3536], ["O", 0.5431, 0.6584, 0.4069], ["Ga", 0.8707, 0.8597, 0.9558], ["Ga", 0.9062, 0.3307, 0.8568], ["Al", 0.3597, 0.0917, 0.0135], ["O", 0.0565, 0.6083, 0.5124], ["O", 0.1491, 0.3412, 0.5591], ["Ga", 0.072, 0.0215, 0.9748], ["O", 0.9058, 0.8917, 0.1159], ["O", 0.7743, 0.111, 0.1508]]}, "structure_after_r2scan": {"lattice_angstrom": [[11.364, 0.003, -0.212], [0.003, 11.653, -0.227], [-0.212, -0.227, 11.46]], "sites_fractional": [["Ga", 0.7004, 0.1534, 0.2763], ["O", 0.5482, 0.1581, 0.3306], ["O", 0.9593, 0.7819, 0.2873], ["O", 0.3136, 0.0429, 0.1606], ["O", 0.1061, 0.602, 0.9371], ["O", 0.0615, 0.7086, 0.7617], ["O", 0.0683, 0.0621, 0.1359], ["Ga", 0.5123, 0.1977, 0.4894], ["O", 0.0525, 0.8669, 0.945], ["O", 0.2677, 0.1767, 0.6905], ["O", 0.4449, 0.6424, 0.6662], ["O", 0.7402, 0.7921, 0.0316], ["O", 0.246, 0.7484, 0.0393], ["O", 0.2003, 0.5227, 0.7103], ["Ga", 0.9127, 0.9899, 0.7694], ["O", 0.868, 0.0193, 0.928], ["Ga", 0.0015, 0.1368, 0.3804], ["Ga", 0.6112, 0.7159, 0.9772], ["Ga", 0.7826, 0.5497, 0.1888], ["Ga", 0.1832, 0.5415, 0.4435], ["O", 0.3437, 0.5223, 0.4992], ["Ga", 0.47, 0.4749, 0.5918], ["Ga", 0.7494, 0.4949, 0.9241], ["Al", 0.5392, 0.2285, 0.9678], ["Ga", 0.2413, 0.3611, 0.6869], ["Ga", 0.3476, 0.6283, 0.0253], ["Ga", 0.2176, 0.428, 0.1804], ["O", 0.2103, 0.118, 0.9606], ["O", 0.4735, 0.183, 0.0954], ["Al", 0.619, 0.404, 0.3603], ["Al", 0.8453, 0.7646, 0.1672], ["Ga", 0.6572, 0.9582, 0.4107], ["O", 0.9134, 0.4718, 0.9365], ["O", 0.248, 0.7268, 0.6147], ["Ga", 0.0903, 0.739, 0.6101], ["Ga", 0.4198, 0.128, 0.7287], ["Al", 0.3739, 0.4158, 0.8658], ["O", 0.6158, 0.5025, 0.6694], ["O", 0.4016, 0.394, 0.7106], ["O", 0.765, 0.0769, 0.4066], ["Ga", 0.8101, 0.1266, 0.5576], ["O", 0.3609, 0.5668, 0.8744], ["Al", 0.4043, 0.8672, 0.8485], ["O", 0.0867, 0.3875, 0.0836], ["Ga", 0.2071, 0.7168, 0.2386], ["O", 0.894, 0.6324, 0.0993], ["Al", 0.9179, 0.5459, 0.556], ["O", 0.9024, 0.2376, 0.0016], ["O", 0.9482, 0.4787, 0.6901], ["O", 0.9186, 0.4124, 0.4792], ["Ga", 0.3632, 0.6889, 0.5083], ["Ga", 0.5168, 0.4712, 0.0982], ["O", 0.4351, 0.9606, 0.729], ["Al", 0.1975, 0.1313, 0.2024], ["Al", 0.1447, 0.752, 0.904], ["O", 0.0564, 0.0542, 0.808], ["O", 0.5867, 0.8959, 0.2836], ["O", 0.4315, 0.8288, 0.4837], ["O", 0.2807, 0.7755, 0.8275], ["Ga", 0.0243, 0.5442, 0.0604], ["O", 0.4967, 0.376, 0.9563], ["O", 0.735, 0.5059, 0.3543], ["Ga", 0.164, 0.1867, 0.8168], ["Ga", 0.6618, 0.3457, 0.6814], ["O", 0.2727, 0.267, 0.1916], ["O", 0.4289, 0.1513, 0.886], ["O", 0.6846, 0.4813, 0.0727], ["O", 0.0165, 0.2755, 0.7657], ["Ga", 0.5219, 0.895, 0.6078], ["Al", 0.8603, 0.3736, 0.3422], ["O", 0.3722, 0.2441, 0.4155], ["O", 0.5602, 0.3663, 0.4935], ["O", 0.671, 0.1756, 0.9327], ["O", 0.372, 0.7708, 0.2211], ["O", 0.9691, 0.8374, 0.5723], ["Ga", 0.9232, 0.8587, 0.4199], ["O", 0.5177, 0.3897, 0.2392], ["O", 0.9494, 0.2513, 0.2864], ["Al", 0.0239, 0.9224, 0.2118], ["O", 0.5103, 0.6349, 0.0662], ["Ga", 0.4923, 0.7843, 0.33], ["O", 0.2389, 0.6779, 0.3882], ["O", 0.1666, 0.8666, 0.2127], ["Ga", 0.4329, 0.2428, 0.2438], ["O", 0.679, 0.619, 0.8613], ["O", 0.8548, 0.8375, 0.7833], ["O", 0.1408, 0.5824, 0.1817], ["Ga", 0.9735, 0.3195, 0.6078], ["O", 0.5682, 0.0221, 0.5281], ["Ga", 0.9633, 0.3072, 0.1371], ["O", 0.3861, 0.9389, 0.9843], ["O", 0.8102, 0.6542, 0.5524], ["Al", 0.3049, 0.6427, 0.7412], ["O", 0.5382, 0.2122, 0.6539], ["O", 0.2375, 0.339, 0.8519], ["Ga", 0.06, 0.5505, 0.7873], ["O", 0.8107, 0.9997, 0.6445], ["O", 0.6416, 0.7874, 0.653], ["O", 0.7884, 0.2713, 0.6181], ["O", 0.7443, 0.3642, 0.8264], ["O", 0.7414, 0.6943, 0.2536], ["O", 0.8929, 0.4359, 0.2096], ["O", 0.179, 0.4166, 0.3411], ["O", 0.7278, 0.2987, 0.334], ["Ga", 0.2196, 0.2855, 0.422], ["Al", 0.59, 0.6631, 0.7351], ["O", 0.5244, 0.7718, 0.8525], ["Ga", 0.3104, 0.8846, 0.1244], ["Al", 0.7899, 0.1271, 0.0085], ["O", 0.9663, 0.1706, 0.5312], ["Al", 0.8012, 0.8141, 0.627], ["O", 0.9821, 0.9865, 0.3492], ["O", 0.7628, 0.8417, 0.4634], ["O", 0.345, 0.4899, 0.1032], ["Ga", 0.7114, 0.6657, 0.4122], ["O", 0.1585, 0.1516, 0.3511], ["O", 0.5498, 0.6535, 0.4013], ["Ga", 0.8668, 0.8577, 0.9519], ["Ga", 0.9029, 0.3251, 0.8659], ["Al", 0.3624, 0.0906, 0.0153], ["O", 0.0517, 0.6061, 0.5136], ["O", 0.144, 0.3374, 0.557], ["Ga", 0.0733, 0.0238, 0.9717], ["O", 0.9111, 0.8866, 0.1111], ["O", 0.7685, 0.1025, 0.1515]]}, "run_times": ["r²SCAN and HSE06 on the channel's crystal in our DFT code (8 atoms): 44 s on 16 vCPUs (Intel Xeon).", "melt, quench and vibrations of the glass with PET-MAD, 6 runs (125 atoms): 1,262 to 3,240 s each on 4 vCPUs (AMD EPYC, Intel Xeon).", "r²SCAN relaxation of the glass in our DFT code, 6 runs (125 atoms): 113 to 561 s each on 16 vCPUs (AMD EPYC, Intel Xeon).", "levels of the glass in our DFT code, once with HSE06 and twice with dielectric-dependent PBE0, 6 runs (125 atoms): 274 to 1,217 s each on 16 vCPUs (AMD EPYC, Intel Xeon).", "melt and quench of the insulator on the channel with PET-MAD, 10 runs (254 atoms): 747 to 1,841 s each on 16 vCPUs (AMD EPYC, Intel Xeon).", "r²SCAN relaxation of the stack in our DFT code, 10 runs (254 atoms): 224 to 431 s each on 16 vCPUs (AMD EPYC, Intel Xeon)."]}